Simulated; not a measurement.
{"formula": "RbTl2SmBr6", "space_group": "R3", "property": "relaxed structure and formation energy", "method": {"name": "r²SCAN+rVV10", "program": "our DFT code"}, "notes": ["A learned potential took the relaxation's first steps, and DFT finished it. No distortion of lower symmetry was looked for, except any that an order of spins or orbitals brings, so the crystal may be unstable against one.", "The hull is built from a list of measured and predicted phases of these elements, in the same method. Most of those were relaxed by a learned potential and then loosely by DFT, which in a few left the potential's cell as it was.", "A label such as Tl1 counts that element's sites, in the structure's order.", "The formation energy is relative to bcc Rb, hcp Tl, rhombohedral Sm and solid Br₂.", "Our list of phases has no other structure of this formula, so none was compared.", "Sm is calculated as trivalent, with its 4f electrons held in the core, so their moment and levels are left out. Its PAW file is pslibrary's, regenerated with an added f projector that was set by agreement with VASP.", "Holding 4f in the core leaves false steps in formation energy from one lanthanide to the next. The energy above the hull mostly cancels these steps. A frozen 4f shell overstates the lanthanides' contraction. In our r²SCAN tests against measured cells, insulators' volumes were typically 2% too large with Pr or Nd and 1 to 2% too small with Dy to Tm, against 0.5% too large with Y, La or Lu. Sm's empty 4f level may really lie below the conduction band, and narrow the gap.", "The gap in r²SCAN+rVV10 is usually too narrow, unless a real 4f level lies inside it."], "caution": "Some of these results are doubtful; see the notes after them.", "structure": {"cell": {"a": 8.263, "c": 19.547}, "sites": [["Rb", "3a", 0, 0, 0], ["Tl", "3a", 0, 0, 0.2158], ["Tl", "3a", 0, 0, 0.7355], ["Sm", "3a", 0, 0, 0.5172], ["Br", "9b", -0.007, 0.728, 0.6105], ["Br", "9b", 0.0678, 0.352, 0.1081]], "relaxed_in": "r²SCAN+rVV10", "before_relaxation": {"source": "a calculated one from the Alexandria database", "space_group": "R3", "cell": {"a": 8.272, "c": 21.484}, "sites": [["Rb", "3a", 0, 0, 0], ["Tl", "3a", 0, 0, 0.203], ["Tl", "3a", 0, 0, 0.7129], ["Sm", "3a", 0, 0, 0.5107], ["Br", "9b", 0.0003, 0.7283, 0.5961], ["Br", "9b", 0.0605, 0.3556, 0.1064]]}}, "values": {"formation_energy_eV_per_atom": -1.615, "energy_above_hull_meV_per_atom": 71, "band_gap_eV": 4.17, "gap_is_direct": false, "least_direct_gap_eV": 4.3, "density_g_per_cm3": 4.84, "volume_Å3_per_atom": 38.53, "magnetic_order_without_4f_moments": "none", "dimensions_of_bonding": 3, "is_polar": true, "nearest_neighbours_Å": {"Sm–Br": 2.84, "Tl–Br": 3.25, "Rb–Br": 3.29}, "neighbours": {"Rb": "6 Br (3 at 3.29 and 3 at 3.41 Å) [RbBr₆ octahedron, angles 79 to 109°]", "Tl1": "6 Br (3 at 3.25 and 3 at 3.40 Å)", "Tl2": "6 Br (3 at 3.30 and 3 at 3.33 Å)", "Sm": "6 Br (3 at 2.84 and 3 at 2.87 Å) [SmBr₆ octahedron, angles 84 to 96°]", "Br1": "1 Sm at 2.87 Å, 2 Tl at 3.25 and 3.30 Å and 1 Rb at 3.29 Å", "Br2": "1 Sm at 2.84 Å, 2 Tl at 3.33 and 3.40 Å and 1 Rb at 3.41 Å"}, "lowest_mixture_of_other_formulas": [{"formula": "Rb2SmBr5", "space_group": "Pnma", "share_of_atoms": 0.4, "formation_energy_eV_per_atom": -2.137, "structure_is_from": "the Materials Project"}, {"formula": "Tl2SmBr5", "space_group": "Pnma", "share_of_atoms": 0.4, "formation_energy_eV_per_atom": -1.6, "structure_is_from": "Alexandria"}, {"formula": "TlBr", "space_group": "Pm-3m", "share_of_atoms": 0.2, "formation_energy_eV_per_atom": -0.954, "structure_is_from": "the Materials Project"}], "energy_above_that_mixture_meV_per_atom": 71}, "notes_on_the_results": {"notes": ["The crystal's relaxation moved far from the starting structure.", "Through its 6 Br, Tl1 shares edges with 3 Sm, and corners with 6 Tl (Tl–Br–Tl 112 to 133°). Through its 6 Br, Tl2 shares a face with 1 Sm, and corners with 6 Tl (Tl–Br–Tl 112 to 133°) and 3 Sm. Through its 6 Br, Sm shares a face with 1 Tl, edges with 3 Tl, and corners with 3 Tl. That count leaves out Rb.", "No moments survive from a start with parallel spins.", "The band gap is indirect, from Γ to the zone-boundary point k = (0.5, 0, 0.5). The least direct gap lies at the zone-boundary point k = (0.5, 0, 0.5). The calculation leaves out spin–orbit coupling, which may narrow its gap. In our tests on 202 insulators with thallium, it took 0.15 eV off the gap in the median, and up to 1.0. Here k is in the reciprocal axes of the conventional cell.", "A further run with spin–orbit coupling gave no result, since in it the electrons did not reach self-consistency."], "on_the_method": {"known_error": "On compounds with a large volume per atom in our tests, it missed measured formation enthalpies by 0.06 eV per atom and volumes by 1.7% on average. Its competing phases and elements may have used any of our builds. Put on one zero, their energies agreed within 0.13 meV per atom in nine of ten, but about one magnetic run in fifty ended in another state."}}, "run_times": {"relaxation_and_ground_state": ["The learned potential PET-OMat, first guess at the structure, which DFT may not use (10 atoms): 5 s on 4 vCPUs (AMD EPYC).", "Our DFT code, r²SCAN+rVV10 single point (10 atoms, 3×3×3 k-mesh, spin-polarised): 10 s on 4 vCPUs (AMD EPYC).", "Our DFT code, r²SCAN+rVV10 relaxation, 2 runs (10 atoms): 11 s (3×3×3 k-mesh, 7 steps) and 13 s (5×5×5 k-mesh, 2 steps) on 16 vCPUs (Intel Xeon).", "Our DFT code, r²SCAN+rVV10 relaxation (10 atoms, 3×3×3 k-mesh, 2 steps): 9 s on 4 vCPUs (AMD EPYC).", "Our DFT code, r²SCAN+rVV10 single point with band energies, 2 runs (10 atoms, 3×3×3 k-mesh): 10 s (bands at 43 k-points) and 15 s (bands at 41 k-points) on 16 vCPUs (Intel Xeon).", "Our DFT code, r²SCAN+rVV10 single point with band energies, 2 runs (10 atoms, 3×3×3 k-mesh, bands at 15 k-points): 17 to 19 s each on 4 vCPUs (Intel Xeon)."]}}